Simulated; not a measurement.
{"material": "amorphous SiO₂/largely crystalline HfO₂ with an oxide layer of 75% Gd and 25% Lu", "family": "dipole layers between amorphous silica and largely crystalline hafnia", "design": {"dopant": "Gd", "codopant": "Lu", "share": 25}, "added_cations_1e14_per_cm2": {"Gd": 5.44, "Lu": 1.81}, "method": "Learned potentials made this structure. NEP89 quenched the two films, and PET-MAD relaxed them, and then, with every mass set to 25 u, melted the middle of the stack at 5000 K, held it at 3200 K for 4.5 ps, cooled it to 1400 K in 9 ps and then to 100 K, and relaxed it. r²SCAN in VASP at 420 eV (PAW, Γ point, dipole correction) then relaxed it for up to 12 steps, towards 0.12 eV/Å. Atoms tagged 0 stayed where the potentials put them, and those tagged 2 moved as one body. A threshold shift is the vacuum step of a blank, which is the same stack with a layer of HfO₂, less this stack's. The learned potential is poor for open 4f shells, so it melted Y in place of Gd, and only the DFT relaxation tells the two apart. There Gd is trivalent, with its 4f electrons held in the core, so their levels are left out of the gap. Our DFT code has no PAW file of Eu, Gd or Yb with 4f in the core, so VASP calculated these cells. The undoped ones are our DFT code's.", "check_against_measurements": "This method missed its check: for six elements, differences between mean shifts were 0.32 V off, where 0.25 was allowed and predicting no change gives 0.44. That supports a large change's direction, and not its size. The other quantities are unchecked. Measured with Gd alone, in other stacks: about −0.35 V from a cap of unknown dose, though +0.11 V without the gate's silicon overlayer (Caraveo-Frescas et al., Applied Physics Letters, 2012). No measured shift was compared for Lu.", "limits": "There is no silicon channel, gate metal or fixed charge, and the layer was put at the interface by hand. The potentials have no explicit long-range electrostatics. PET-MAD's energies favour large dipoles more than r²SCAN's do, so it probably exaggerates differences between layers. The slab's free faces can set its gap. The melt's height is fixed by an assumed volume for each oxide, which the added thickness mostly repeats.", "note": "This is one small glass. Its step scatters from glass to glass by 0.6 to 1.2 V, depending on the layer, so only the mean of many is a prediction. A state's shares are of its weight inside VASP's PAW spheres, and another division would give other shares.", "zero_of_the_shifts": "The blank only adds HfO₂ to HfO₂, which should shift nothing, yet its vacuum step lies 0.26 ± 0.05 V from that of the stack with no layer, for an unknown cause. So the zero of these shifts is unsure by about that much, and those from the blank were mostly more negative than the measured ones.", "threshold_shift_of_all_cells_V": {"mean": -0.464, "standard_error": 0.085, "cells": 128, "mean_from_the_stack_with_no_layer": -0.2}, "r2SCAN": {"vacuum_step_hafnia_less_silica_eV": -1.749, "slab_gap_eV": 3.89, "highest_filled_state_shares": {"O": 0.97, "Si": 0.01, "Hf": 0.0, "Gd": 0.0, "Lu": 0.01}, "lowest_empty_state_shares": {"O": 0.24, "Si": 0.01, "Hf": 0.31, "Gd": 0.21, "Lu": 0.23}, "threshold_shift_V": 0.2, "largest_force_left_eV_per_angstrom": 0.386, "dopants": {"Gd": {"effective_coordination_number": 5.44, "oxygen_bond_angstrom": 2.286, "share_of_its_oxygens_on_Si": 0.36, "share_of_its_oxygens_on_Hf": 0.64}, "Lu": {"effective_coordination_number": 5.5, "oxygen_bond_angstrom": 2.204, "share_of_its_oxygens_on_Si": 0.75, "share_of_its_oxygens_on_Hf": 0.25}}, "Si_O_Si_bridges": 42, "oxygens_on_one_Si": 12, "O_O_bonds": 0}, "structure_from_the_learned_potentials": {"cell_angstrom": [10.5, 10.5, 29.0], "elements": "O O Si O O O O O O O Si O O O Si Si O O Si Si O O Si Si O O Si O Si Si O Si Si Si Si Si O Si Si O Si O Si O O O O O Si O O O O O O Si O O O O O O O Si O O Si O O O O O Hf O O Hf O O O O O Hf Hf Hf O Hf O O O O Hf O O O Hf O O Hf Hf O O O O O O O Hf O O O Hf Hf Hf O O O O O O O O Hf O O O Hf Hf Hf O Hf O Hf O O Hf O O O O Hf Hf Hf O O O O O Gd Lu O Lu O O O Gd O Gd O Gd O O O Gd Gd", "tags": "01011101001011010000100101111100011100000000010100001111011111011111100021121221221111222221221111221121121221112112212122112112122221121122122111111111111111111111", "positions_angstrom": [[8.918, 8.432, 8.238], [3.615, 0.978, 11.332], [9.775, 1.052, 7.005], [7.992, 10.329, 9.934], [9.778, 0.207, 13.103], [5.615, 9.914, 10.464], [4.837, 8.443, 7.836], [10.093, 6.963, 13.341], [6.283, 1.078, 8.452], [0.777, 1.049, 6.417], [2.61, 9.378, 13.227], [5.702, 6.305, 5.408], [0.49, 0.733, 11.015], [5.136, 6.7, 9.871], [7.134, 6.383, 6.28], [3.332, 1.744, 12.745], [3.78, 4.45, 5.153], [2.109, 9.531, 5.292], [1.842, 8.138, 6.134], [5.511, 2.351, 7.807], [2.659, 0.488, 13.648], [2.535, 3.349, 7.107], [4.111, 5.93, 5.804], [8.703, 4.301, 10.466], [6.579, 3.515, 7.584], [9.803, 8.867, 10.832], [0.378, 1.708, 9.694], [2.774, 8.329, 14.432], [10.476, 9.902, 11.86], [8.561, 8.82, 9.777], [4.159, 5.885, 7.428], [8.142, 3.76, 7.306], [2.794, 3.078, 8.676], [10.207, 4.034, 14.867], [2.657, 4.422, 11.5], [0.027, 5.787, 12.346], [8.94, 2.442, 6.705], [2.239, 0.499, 5.991], [9.228, 8.556, 6.648], [8.087, 7.658, 5.878], [5.133, 6.892, 8.271], [8.111, 5.044, 6.281], [3.501, 2.99, 5.842], [4.367, 2.756, 8.875], [4.866, 2.257, 6.332], [10.351, 3.065, 10.373], [2.849, 6.98, 5.485], [7.11, 5.052, 10.59], [3.508, 9.333, 8.166], [3.264, 0.193, 7.272], [6.653, 6.576, 7.822], [2.259, 8.384, 7.703], [7.552, 7.699, 10.297], [1.618, 5.618, 11.933], [10.344, 4.412, 13.252], [4.11, 10.003, 10.952], [0.204, 7.961, 6.19], [2.556, 4.194, 9.869], [6.405, 1.87, 10.946], [6.172, 6.755, 12.331], [3.884, 9.028, 12.248], [2.223, 2.939, 12.286], [8.663, 4.085, 8.817], [6.595, 0.633, 9.993], [3.201, 9.541, 9.715], [9.645, 5.554, 10.995], [6.52, 6.574, 10.781], [1.838, 1.844, 9.06], [0.333, 5.271, 15.691], [9.102, 10.183, 6.396], [2.8, 1.732, 5.06], [9.939, 0.973, 8.625], [10.272, 7.995, 23.514], [5.154, 10.359, 20.191], [8.384, 5.194, 20.234], [6.771, 2.748, 23.516], [1.447, 7.845, 19.787], [1.524, 4.041, 23.888], [3.271, 1.272, 22.126], [8.055, 6.279, 16.32], [10.27, 9.247, 21.93], [3.271, 2.746, 23.514], [6.781, 8.979, 19.884], [1.682, 0.852, 18.323], [6.69, 2.37, 18.025], [8.517, 6.404, 18.447], [8.522, 1.602, 23.94], [3.271, 6.523, 22.128], [6.772, 6.522, 22.128], [8.52, 9.291, 23.888], [8.522, 5.41, 22.415], [8.482, 10.352, 20.325], [10.272, 6.525, 22.124], [1.52, 1.6, 23.938], [7.08, 4.556, 16.082], [5.786, 4.957, 14.749], [3.364, 10.158, 18.389], [10.205, 3.893, 19.867], [3.272, 7.996, 23.515], [5.021, 1.6, 23.94], [1.586, 10.372, 20.23], [8.582, 3.882, 15.085], [10.271, 1.274, 22.127], [9.066, 1.641, 16.754], [6.639, 7.69, 18.111], [5.022, 6.85, 23.94], [4.942, 6.35, 18.618], [6.77, 9.246, 21.931], [10.27, 3.997, 21.934], [3.421, 5.12, 18.154], [6.724, 8.981, 16.457], [8.454, 1.145, 18.49], [6.773, 7.995, 23.515], [1.421, 5.082, 20.225], [9.998, 5.008, 18.255], [5.017, 4.041, 23.889], [8.518, 4.042, 23.89], [1.557, 0.043, 16.454], [6.772, 1.273, 22.128], [5.125, 2.503, 20.002], [8.524, 6.85, 23.94], [5.021, 0.16, 22.415], [7.025, 10.199, 18.253], [8.556, 2.646, 19.835], [3.271, 3.996, 21.93], [5.082, 1.078, 18.453], [6.706, 3.698, 19.765], [1.52, 0.16, 22.413], [5.127, 5.141, 20.242], [5.021, 5.41, 22.416], [5.021, 9.29, 23.888], [8.52, 0.161, 22.415], [6.771, 3.995, 21.932], [8.557, 7.848, 19.892], [3.219, 8.844, 19.861], [1.519, 9.291, 23.886], [3.374, 2.076, 18.07], [10.113, 7.572, 17.757], [3.272, 9.245, 21.931], [10.272, 2.746, 23.516], [10.254, 9.026, 19.784], [1.52, 5.411, 22.416], [1.52, 6.85, 23.94], [5.281, 10.444, 16.55], [1.038, 2.558, 19.234], [5.357, 7.947, 15.478], [4.644, 2.354, 13.363], [3.199, 3.612, 19.695], [10.192, 2.366, 12.462], [8.373, 3.328, 11.781], [9.725, 7.202, 15.409], [8.556, 9.131, 15.64], [1.261, 9.114, 12.415], [3.4, 7.66, 17.964], [10.128, 0.446, 15.433], [0.225, 2.495, 14.689], [3.472, 9.25, 16.316], [10.224, 10.471, 18.41], [6.068, 3.538, 12.195], [4.107, 4.84, 12.074], [6.64, 5.052, 18.112], [4.983, 7.787, 20.077], [4.699, 6.642, 13.743], [1.459, 6.222, 18.232]]}, "structure_after_r2SCAN": {"cell_angstrom": [10.5, 10.5, 29.0], "elements": "O O Si O O O O O O O Si O O O Si Si O O Si Si O O Si Si O O Si O Si Si O Si Si Si Si Si O Si Si O Si O Si O O O O O Si O O O O O O Si O O O O O O O Si O O Si O O O O O Hf O O Hf O O O O O Hf Hf Hf O Hf O O O O Hf O O O Hf O O Hf Hf O O O O O O O Hf O O O Hf Hf Hf O O O O O O O O Hf O O O Hf Hf Hf O Hf O Hf O O Hf O O O O Hf Hf Hf O O O O O Gd Lu O Lu O O O Gd O Gd O Gd O O O Gd Gd", "tags": "01011101001011010000100101111100011100000000010100001111011111011111100021121221221111222221221111221121121221112112212122112112122221121122122111111111111111111111", "positions_angstrom": [[8.918, 8.432, 8.238], [3.633, 0.94, 11.342], [9.775, 1.052, 7.005], [7.983, 10.306, 9.926], [9.695, 0.175, 12.998], [5.6, 9.874, 10.428], [4.837, 8.443, 7.836], [10.127, 6.871, 13.379], [6.283, 1.078, 8.452], [0.777, 1.049, 6.417], [2.556, 9.272, 13.152], [5.702, 6.305, 5.408], [0.5, 0.691, 10.978], [5.121, 6.659, 9.866], [7.134, 6.383, 6.28], [3.306, 1.656, 12.767], [3.78, 4.45, 5.153], [2.109, 9.531, 5.292], [1.842, 8.138, 6.134], [5.511, 2.351, 7.807], [2.615, 0.368, 13.615], [2.535, 3.349, 7.107], [4.111, 5.93, 5.804], [8.709, 4.28, 10.468], [6.579, 3.515, 7.584], [9.78, 8.812, 10.788], [0.404, 1.693, 9.675], [2.686, 8.128, 14.27], [10.442, 9.866, 11.788], [8.526, 8.791, 9.758], [4.159, 5.885, 7.428], [8.142, 3.76, 7.306], [2.794, 3.078, 8.676], [10.238, 3.897, 14.857], [2.634, 4.328, 11.49], [0.056, 5.712, 12.366], [8.94, 2.442, 6.705], [2.239, 0.499, 5.991], [9.228, 8.556, 6.648], [8.087, 7.658, 5.878], [5.133, 6.892, 8.271], [8.111, 5.044, 6.281], [3.501, 2.99, 5.842], [4.367, 2.756, 8.875], [4.866, 2.257, 6.332], [10.38, 3.04, 10.375], [2.849, 6.98, 5.485], [7.121, 5.035, 10.625], [3.508, 9.333, 8.166], [3.264, 0.193, 7.272], [6.653, 6.576, 7.822], [2.259, 8.384, 7.703], [7.521, 7.672, 10.28], [1.654, 5.555, 11.973], [10.392, 4.322, 13.259], [4.104, 9.964, 10.936], [0.204, 7.961, 6.19], [2.52, 4.18, 9.864], [6.402, 1.805, 10.978], [6.118, 6.763, 12.322], [3.85, 8.957, 12.196], [2.196, 2.856, 12.278], [8.663, 4.085, 8.817], [6.582, 0.601, 9.984], [3.176, 9.54, 9.706], [9.668, 5.517, 11.018], [6.498, 6.549, 10.782], [1.868, 1.818, 9.055], [0.357, 5.128, 15.725], [9.102, 10.183, 6.396], [2.8, 1.732, 5.06], [9.939, 0.973, 8.625], [10.11, 7.6, 23.346], [5.036, 9.998, 20.051], [8.218, 4.831, 20.091], [6.61, 2.352, 23.349], [1.263, 7.495, 19.62], [1.363, 3.645, 23.721], [3.11, 0.876, 21.959], [7.926, 6.069, 16.202], [10.108, 8.851, 21.763], [3.11, 2.35, 23.347], [6.621, 8.618, 19.737], [1.534, 0.488, 18.201], [6.534, 1.978, 17.951], [8.343, 6.068, 18.345], [8.36, 1.206, 23.773], [3.11, 6.127, 21.961], [6.611, 6.126, 21.961], [8.358, 8.895, 23.721], [8.36, 5.014, 22.248], [8.329, 9.995, 20.17], [10.111, 6.129, 21.957], [1.359, 1.204, 23.771], [7.03, 4.333, 15.914], [5.833, 4.739, 14.511], [3.216, 9.804, 18.301], [10.039, 3.553, 19.707], [3.11, 7.6, 23.348], [4.86, 1.204, 23.772], [1.398, 10.005, 20.082], [8.606, 3.739, 15.013], [10.11, 0.878, 21.96], [8.865, 1.396, 16.617], [6.49, 7.342, 17.996], [4.861, 6.454, 23.773], [4.801, 5.998, 18.462], [6.609, 8.85, 21.764], [10.109, 3.601, 21.766], [3.308, 4.77, 17.975], [6.608, 8.667, 16.348], [8.305, 0.801, 18.348], [6.611, 7.599, 23.348], [1.247, 4.707, 20.055], [9.787, 4.667, 18.101], [4.856, 3.645, 23.722], [8.357, 3.646, 23.723], [1.413, -0.306, 16.349], [6.61, 0.877, 21.961], [4.966, 2.15, 19.868], [8.362, 6.454, 23.773], [4.86, -0.236, 22.248], [6.92, 9.821, 18.109], [8.409, 2.3, 19.687], [3.11, 3.6, 21.763], [4.927, 0.727, 18.346], [6.553, 3.331, 19.609], [1.359, -0.235, 22.246], [4.989, 4.778, 20.068], [4.86, 5.015, 22.249], [4.859, 8.894, 23.721], [8.359, -0.234, 22.248], [6.61, 3.599, 21.765], [8.395, 7.491, 19.782], [3.037, 8.442, 19.711], [1.358, 8.895, 23.719], [3.221, 1.692, 17.924], [9.915, 7.29, 17.656], [3.11, 8.849, 21.764], [10.11, 2.35, 23.349], [10.088, 8.669, 19.608], [1.359, 5.015, 22.249], [1.359, 6.454, 23.773], [5.168, 10.114, 16.456], [0.82, 2.217, 18.991], [5.226, 7.618, 15.429], [4.593, 2.266, 13.433], [3.024, 3.247, 19.514], [10.202, 2.315, 12.418], [8.399, 3.287, 11.777], [9.586, 7.055, 15.387], [8.423, 8.886, 15.526], [1.198, 9.053, 12.356], [3.251, 7.306, 17.833], [10.027, 0.243, 15.311], [0.243, 2.359, 14.68], [3.357, 8.922, 16.21], [10.062, 10.137, 18.246], [6.078, 3.473, 12.266], [4.104, 4.712, 12.038], [6.526, 4.709, 17.939], [4.816, 7.423, 19.922], [4.529, 6.465, 13.604], [1.299, 5.859, 18.022]]}, "run_times": ["melt and quench of 2 cells with the learned potential PET-MAD, 64 runs (164 atoms): 1,991 to 5,593 s each on 4 vCPUs (AMD EPYC, Intel Xeon).", "r²SCAN relaxation in VASP, 128 runs (164 atoms): 2,190 to 6,919 s each on 16 vCPUs (AMD EPYC, Intel Xeon).", "a step, with no result as it stopped with an error, 8 runs: 3,705 to 4,633 s each on 16 vCPUs (AMD EPYC, Intel Xeon)."]}